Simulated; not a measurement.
{"formula": "CuSbAs2", "space_group": "I-42d", "property": "electric field gradients and quadrupole couplings", "method": {"name": "r²SCAN+rVV10", "program": "dft", "known_error": "In our tests on 74 crystals, 83 quadrupole couplings of various elements lay typically 10% from the measured ones, and within 25% four times in five, though small ones can be far off."}, "notes": ["The gradients are for atoms at rest. Vzz is the tensor's principal value of largest size. A coupling is the size of eQVzz/h, for the isotope's tabulated quadrupole moment Q (Stone, IAEA, INDC(NDS)-0833, 2021).", "Spin–orbit coupling is left out, which can move the gradients at and beside Sb. In our tests it moved some heavy elements' by next to nothing, and Bi's in Bi₂Se₃ by over half."], "caution": "Some of these results are doubtful; see the notes after them.", "structure": {"cell": {"a": 5.745, "c": 11.568}, "sites": [["Cu", "4a", 0, 0, 0], ["Sb", "4b", 0, 0, 0.5], ["As", "8d", 0.2059, 0.25, 0.125]], "relaxed_in": "r²SCAN+rVV10", "starting_structure": "a calculated one from the Alexandria database"}, "values": {"sites": {"Cu": {"Vzz_1e21_V_per_m2": 0.09, "asymmetry": 0.0, "Vzz_axis": "along c", "isotope": "63Cu", "quadrupole_coupling_size_MHz": 0.488, "highest_NQR_line_MHz": 0.244}, "Sb": {"Vzz_1e21_V_per_m2": -0.55, "asymmetry": 0.0, "isotope": "121Sb", "quadrupole_coupling_size_MHz": 7.22, "highest_NQR_line_MHz": 2.16}, "As": {"Vzz_1e21_V_per_m2": -28.9, "asymmetry": 0.42, "isotope": "75As", "quadrupole_coupling_size_MHz": 217, "highest_NQR_line_MHz": 112}}}, "ground_state": {"method": "r²SCAN+rVV10", "program": "dft", "energy_above_hull_meV_per_atom": 67, "magnetic_order": "none"}, "notes_on_the_results": {"notes": ["At Cu, a coarser mesh of k-points changes the gradient by 18%.", "By Löwdin's projections, Cu's d orbitals hold 9.72 electrons, and dxy + dx²−y² − (dxz + dyz)/2 − dz² is +0.02, with z along the axis of Vzz. These counts move charge from anions to cations, so they compare only between sites with like neighbours, and to about 0.03 electron. A positive imbalance makes Vzz more positive, but uneven p orbitals, which aren't counted, often outweigh it.", "At Sb and As, a coarser mesh of k-points may change the gradient by up to a quarter, or by 0.04 × 10²¹ V/m² where it is small."]}, "run_times": {"this_property": ["r²SCAN+rVV10 single point with electric field gradients, 2 runs (8 atoms): 15 s (972 k-points) and 19 s (2,025 k-points) on 16 vCPUs (AMD EPYC).", "r²SCAN+rVV10 single point (8 atoms, 432 k-points): 66 s on 4 vCPUs (Intel Xeon).", "Together these used 13 vCPU-minutes."]}}